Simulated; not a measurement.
{"material": "Pm-3m SrHg(110) on Fd-3m HfMo₂(110)", "family": "joints between two conductors", "design": {"substrate": "HfMo2", "film": "SrHg", "fit": 1}, "method": "One abrupt interface between two stoichiometric slabs in vacuum, at 0 K, with the film strained to the substrate. Each crystal was relaxed beforehand in r²SCAN+rVV10 in VASP. The learned potential PET-MAD ranked its faces and endings, and with D3 chose the arrangement, and but for a ferromagnet set the film's thinning and inner displacements and each slab's far face, which DFT holds as they are. r²SCAN+rVV10 in our DFT code (PAW, 480 eV, dipole correction) relaxed up to 6 Å on each side of the interface, and the same atoms of each slab alone, for up to three pairs of endings. The values are those of the pair with the highest work of separation less what its two cuts cost in the potential.", "check_against_measurements": {"summary": "The works were compared with published values for 30 pairs. The 6 pairs of solid elements, whose values rest on estimated surface energies, were 0.27 J/m² off (root mean square), but the 24 of a metal on a carbide, nitride or boride, mostly measured as liquid drops and then raised by 28% (the median by which the solid metals' calculated surface energies exceed their liquids' measured surface tensions), were 1.3 J/m² too high on average, and their differences hardly beat predicting none (1.15 against 1.26 J/m²). The work functions of 41 faces, nearly all of elements, were 0.31 eV off, and 0.11 eV too low on average. Works between other compounds, and the distance, are unchecked. About a fifth of the library was added after this comparison: most of its magnets, ordered alloys and semimetals, every crystal of over 24 atoms, and those with Pr, Nd or a noble gas.", "properties": {"work of separation": {"bar": "missed, with an error in a change of 1.18 J/m², against a bar of 0.45 and 1.44 for predicting no change", "least_change_taken_as_resolved": "1.45 J/m²"}, "contact potential": {"bar": "missed, with an error in a change of 0.41 eV, against a bar of 0.30 and 0.82 for predicting no change", "least_change_taken_as_resolved": "0.45 eV"}}}, "known_limit": "Where a line on other endings gives only their values, their warnings weren't printed. Such an ending may have a field, charge in its bands, next to no gap or rearranged atoms, as about half of those in a test of junctions did.", "warnings": ["Nothing tests whether the two crystals would react, or whether this interface could be grown. Other faces, endings or oxygen contents can give very different values."], "substrate": {"formula": "HfMo2", "space_group": "Fd-3m", "lattice_lengths_A": [7.535, 7.535, 7.535], "face": "(110)", "cells_in_the_ending": 1, "outer_planes_before_relaxing": "Hf₂Mo₂, Mo₂ at 1.3 Å, Hf₂Mo₂ at 2.7 Å", "bare_work_function_eV": 4.11}, "film": {"formula": "SrHg", "space_group": "Pm-3m", "lattice_lengths_A": [3.949, 3.949, 3.949], "face": "(110)", "cells_in_the_ending": 1, "outer_planes_before_relaxing": "SrHg, SrHg at 2.8 Å", "bare_work_function_eV": 2.98}, "fit": "2 cells of SrHg(110) on 1 of HfMo₂(110), with [1-10] along [1-10], in 40.1 Å² and 50 atoms; the film is strained by −4.6% and −4.6% in the plane and +3.1% along its normal", "values": {"work_of_separation_J_per_m2": 2.51, "shortest_distance_across_A": 2.86, "contact_potential_eV": -1.13}, "standard_errors": {"shortest_distance_across_A": 0.07}, "definitions": {"work_of_separation_J_per_m2": "The energy to part the interface into two relaxed slabs, with the film still strained.", "shortest_distance_across_A": "The shortest distance between an atom of the substrate and one of the film.", "contact_potential_eV": "The film's work function less the substrate's, on the bare faces that join.", "standard_errors": "Rough allowances for tied endings, a field in a slab or charge in r²SCAN's bands. They aren't statistical, and leave out the method's own error."}, "search": ["the learned potential PET-MAD, with D3's dispersion, relaxed 30 placings of 3 pairs of endings, and has a work of separation of 2.39 J/m² for this one", "HfMo₂ ends, before relaxing and in one cell of its face, in Hf₂Mo₂, Mo₂ at 1.3 Å, Hf₂Mo₂ at 2.7 Å", "SrHg ends, before relaxing and in one cell of its face, in SrHg, SrHg at 2.8 Å"], "other_endings": ["in the same DFT with HfMo₂ ending in Mo, Hf₂Mo₂ at 1.3 Å, Mo₂ at 2.7 Å, which ranks 0.02 J/m² behind: contact potential −1.13 eV and work of separation 2.50 J/m²", "in the same DFT with HfMo₂ ending in Mo₂, Hf₂Mo₂ at 1.3 Å, Mo₂ at 2.7 Å, which ranks 0.35 J/m² behind: contact potential −0.85 eV and work of separation 2.16 J/m²", "another pair of endings ties with the first, in this ranking or in the potential's alone, so its values could have come first"], "bonding": "shortest distance across 2.86 Å (Hg–Hf, the film's atom first); contacts within 1.17 times their covalent radii and 0.7 Å of both atoms' shortest: Hg–Hf 10.0 per nm² at 2.86–3.36 Å, Hg–Mo 12.5 per nm² at 2.92–3.18 Å, Sr–Hf 5.0 per nm² at 3.47–3.58 Å, Sr–Mo 7.5 per nm² at 3.52–3.75 Å", "structure": {"cell_A": [[5.328, 0.0, 0.0], [0.0, 7.535, 0.0], [0.0, 0.0, 40.32]], "symbols": "Mo Mo Hf Hf Mo Mo Mo Mo Hf Hf Mo Mo Mo Mo Hf Hf Mo Mo Mo Mo Hf Hf Mo Mo Mo Mo Hf Hf Mo Mo Sr Hg Sr Hg Sr Hg Sr Hg Sr Hg Sr Hg Sr Hg Sr Hg Sr Hg Sr Hg", "substrate_atoms": 30, "positions_from_the_learned_potential_A": [[2.68, 2.86, 7.16], [0.01, 6.56, 7.16], [2.67, 5.65, 8.33], [0.01, 3.78, 8.33], [1.34, 0.94, 8.25], [4.0, 0.94, 8.26], [0.0, 6.57, 9.61], [2.67, 2.85, 9.61], [0.0, 1.89, 10.93], [2.67, 0.0, 10.92], [4.0, 4.71, 10.94], [1.33, 4.71, 10.95], [2.66, 2.83, 12.25], [0.0, 6.59, 12.25], [2.66, 5.65, 13.58], [0.0, 3.77, 13.58], [1.33, 0.94, 13.58], [4.0, 0.94, 13.58], [5.33, 6.57, 14.87], [2.66, 2.84, 14.9], [0.0, 1.85, 16.2], [2.67, 0.01, 16.18], [4.0, 4.69, 16.26], [1.33, 4.68, 16.26], [2.66, 2.82, 17.65], [5.33, 6.54, 17.56], [2.66, 5.68, 18.7], [5.33, 3.65, 18.78], [1.37, 0.88, 18.83], [3.96, 0.87, 18.83], [2.67, 7.45, 33.16], [0.01, 1.79, 32.75], [0.0, 7.45, 30.04], [2.67, 1.8, 30.29], [2.67, 7.45, 27.24], [0.0, 1.8, 27.24], [5.33, 7.5, 24.44], [2.66, 1.89, 24.45], [2.67, 7.24, 21.86], [0.0, 1.54, 21.34], [2.67, 3.68, 33.16], [0.01, 5.56, 32.75], [0.0, 3.68, 30.04], [2.67, 5.57, 30.29], [2.67, 3.68, 27.24], [0.0, 5.56, 27.24], [5.33, 3.72, 24.03], [2.66, 5.48, 24.58], [2.66, 3.39, 21.26], [0.0, 6.0, 20.49]], "relaxed_positions_A": [[2.68, 2.86, 7.16], [0.01, 6.56, 7.16], [2.67, 5.65, 8.33], [0.01, 3.78, 8.33], [1.34, 0.94, 8.25], [4.0, 0.94, 8.26], [0.0, 6.57, 9.61], [2.67, 2.85, 9.61], [0.0, 1.89, 10.93], [2.67, 0.0, 10.92], [4.0, 4.71, 10.94], [1.33, 4.71, 10.95], [2.66, 2.83, 12.25], [0.0, 6.59, 12.25], [2.66, 5.65, 13.58], [0.0, 3.77, 13.58], [1.33, 0.94, 13.58], [4.0, 0.94, 13.58], [5.33, 6.59, 14.9], [2.66, 2.82, 14.9], [-0.0, 1.87, 16.26], [2.66, 0.03, 16.24], [4.0, 4.71, 16.25], [1.33, 4.71, 16.25], [2.66, 2.85, 17.66], [5.33, 6.62, 17.59], [2.66, 5.69, 18.71], [5.33, 3.72, 18.8], [1.37, 0.91, 18.89], [3.96, 0.91, 18.89], [2.67, 7.43, 33.19], [0.01, 1.78, 32.77], [0.0, 7.43, 30.06], [2.67, 1.78, 30.32], [2.66, 7.43, 27.27], [-0.0, 1.78, 27.27], [5.33, 7.46, 24.47], [2.66, 1.86, 24.52], [2.66, 7.26, 21.94], [0.0, 1.58, 21.38], [2.67, 3.66, 33.19], [0.01, 5.55, 32.77], [0.0, 3.66, 30.06], [2.67, 5.55, 30.32], [2.66, 3.66, 27.27], [-0.0, 5.55, 27.27], [5.33, 3.67, 24.19], [2.66, 5.46, 24.61], [2.66, 3.45, 21.36], [0.0, 6.05, 20.46]], "largest_force_eV_per_A": 0.062}, "run_times": ["structure search with the learned potential PET-MAD and D3 (50 atoms): 119 s on 16 vCPUs (AMD EPYC).", "r²SCAN+rVV10 relaxation of a slab in our DFT code, 7 runs (20 to 50 atoms): 32 to 193 s each on 16 vCPUs (AMD EPYC, Intel Xeon).", "r²SCAN+rVV10 single point of a slab in our DFT code, 7 runs (20 to 50 atoms): 11 to 133 s each on 16 vCPUs (AMD EPYC, Intel Xeon)."]}